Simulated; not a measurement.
{"formula": "Cu2NiInS4", "space_group": "I-42m", "property": "band gap", "method": {"name": "HSE06, without phonons or spin–orbit coupling", "program": "our DFT code", "known_error": "In our tests on 44 magnetic insulators of 3d metals, HSE06 missed the measured gap, mostly an edge of absorption, by 0.7 eV on average, and was usually too wide."}, "notes": ["Whether the gap is direct is judged in the zone of the magnetic cell, which is twice as large as the crystal's primitive cell and folds its bands.", "HSE06 can open a false gap in a magnetic chalcogenide, pnictide or intermetallic compound of V, Cr, Fe, Co or Ni that is really a metal, or make a real gap far too wide: in one of our tests three times the measured one.", "HSE06 with spin–orbit coupling isn't set up here for magnets.", "Spin–orbit coupling, which is left out, may change this gap.", "The remaining notes are on the crystal's structure and ground state.", "Without a U, r²SCAN can turn an insulating sulfide or selenide with moments into a metal, as r²SCAN did GaV₄S₈ in our tests, though most such metals had no gap in HSE06 either.", "r²SCAN can give a metal moments that are too large, or that the real one lacks, and can choose the wrong order."], "caution": "The crystal's structure or ground state is in some doubt; see the notes after the results.", "structure": {"cell": {"a": 5.369, "c": 10.554}, "sites": [["Cu", "4d", 0, 0.5, 0.25], ["Ni", "2a", 0, 0, 0], ["In", "2b", 0, 0, 0.5], ["S", "8i", 0.2281, 0.2281, 0.1321]], "relaxed_in": "r²SCAN", "starting_structure": "a calculated one from the Alexandria database"}, "values": {"band_gap_eV": 0.22, "gap_type": "indirect", "least_direct_gap_eV": 0.41, "band_gap_with_spin_orbit_eV": null}, "ground_state": {"method": "r²SCAN", "program": "our DFT code", "energy_above_hull_meV_per_atom": 23, "band_gap_eV": 0.0, "magnetic_order": "antiferromagnetic"}, "repeats": [{"of": "relaxation and ground state", "report": ["Where the record gives no value, any figure that this repeat has for it isn't a value either.", "VASP relaxed Cu₂NiInS₄ again in r²SCAN, from our DFT code's structure but with its own starting spins, with VASP's own PAW files and energies of the elements. Our DFT code's values are in brackets.", "It has space group I-42m, with a = 5.371 Å (5.369 Å), c = 10.543 Å (10.554 Å), and no atom shifted by more than 0.002 Å within the cell.", "Formation energy: −0.505 eV per atom (−0.499).", "Volume: 19.01 Å³ per atom (19.02).", "Gap in HSE06: 0.22 eV (0.22).", "Gap in r²SCAN: 0.00 eV (0.00).", "Net moment: 0.00 μB per formula unit (0.00).", "Largest site moment: 1.28 μB (1.26).", "Magnetism: antiferromagnetic, with no net moment. Spins are parallel out to 5.37 Å, and opposed in all of the Ni–Ni pairs at 6.50 Å and in none at 7.60 Å. The spins form alternating (001) layers, 5.3 Å apart. The moments within atomic spheres, whose radii are about 0.4 of each atom's shortest bond and so grow with it, are Ni ±1.28, S ±0.08 μB.", "This is the lowest state found from seven collinear starts. On the structure relaxed from parallel spins, rougher runs with fewer k-points give the states these energies in meV per Ni, by the share of Ni–Ni pairs that are opposed: this order (none at 5.33 Å and all at 6.56 Å), −109; half at 5.33 Å and half at 6.56 Å, −67; all at 5.33 Å and half at 6.56 Å, −51; parallel, 0. With each relaxed and with the full k-points, this state lies 107 meV per Ni below parallel spins. The list leaves out the state without moments, which lies at +177.", "For the gap, VASP ran HSE06 on a coarse k-mesh. Its gap is corrected by the change in our DFT code's from that mesh to the ground state's, which is −0.11 eV."], "run_times": {"this_calculation": ["The learned potential PET-OMat, finite-difference Hessian to precondition DFT's relaxation, 4 runs: from 8 s (16 atoms) to 9 s (8 atoms) on 4 vCPUs, summing to 34 s.", "Our DFT code, HSE06 single point with band energies (16 atoms, 4 k-points, bands at 2 k-points, spin-polarised): 13 s on 16 vCPUs (AMD EPYC)."]}}], "notes_on_the_results": {"notes": ["The remaining notes are on the crystal's structure and ground state.", "The Ni ions lie on a symmetry axis and, by a rough count from the net moment, may have their d level partly filled. Uniform strains that split it led to no clearly lower state, but no run started from a Jahn–Teller distortion that alternates from ion to ion. So r²SCAN could have missed a gap that needs such a distortion, or an order of the orbitals or charges."]}, "run_times": {"this_property": ["Our DFT code, HSE06 single point with band energies, 2 runs (16 atoms, 75 k-points, spin-polarised): 2.3 min (bands at 5 k-points) and 2.5 min (bands at 8 k-points) on 16 vCPUs (AMD EPYC).", "Our DFT code, HSE06 single point with band energies (16 atoms, 75 k-points, bands at 8 k-points, spin-polarised): 4.0 min on 32 vCPUs (AMD EPYC).", "Our DFT code, PBEsol+U single point, 3 runs (16 atoms, 8 k-points, spin-polarised): 23 to 25 s each on 4 vCPUs (AMD EPYC), summing to 72 s.", "Our DFT code, PBEsol+U search for the lowest filling of the orbitals (16 atoms, 8 k-points, spin-polarised, light settings): 2.7 min on 4 vCPUs (AMD EPYC).", "Our DFT code, PBEsol+U single point (16 atoms, 8 k-points, spin-polarised): 13 s on 4 vCPUs (AMD EPYC).", "Together these used 3.7 vCPU-hours."]}}